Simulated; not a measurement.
{"step": "H2* → 2 H*", "covered_by": "O*, 15 in the cell, or 12.1 a nm²", "face": "tetragonal WSi₂(112)", "about": "Part of a network of reactions for the thermal atomic layer deposition of WSi2 on itself. The slab was cut from the crystal at rev-vdW-DF2's lattice (a = 3.226, c = 7.858 Å), and is 8.4 Å thick, with its lowest 57% of atoms held and Si outermost. In rev-vdW-DF2 it had the lowest surface energy of 19 endings of 9 low-index faces that aren't polar, each in its smallest cell, at chemical potentials midway between those of the film's equilibria with its two neighbouring solids. In rev-vdW-DF2's tests of this slab with Cl, CO and an adatom, a finer k-mesh than the energies' moved an energy of adsorption by up to 0.005 eV (0.3%), a wider cell (where the site was the same) by 0.04 eV (2.4%), and more held layers by 0.09 eV (5.5%), where the percentages are of those energies' mean size. Its outer atoms shift off their symmetric places, in patterns that lie within 0.02 eV a cell of one another. The film is taken to be this form of the crystal, though it may grow in another, or be amorphous.", "method": "Plane-wave PAW DFT in our DFT code. rev-vdW-DF2 made the structures and vibrations, from starts that learned potentials proposed, and r²SCAN+rVV10, optB88-vdW and RPBE are single points on those structures. optB88-vdW is close kin to rev-vdW-DF2, so their agreement shows little. RPBE has no dispersion, so it binds large fragments too weakly, to the slab and to each other. A star marks what is adsorbed. Energies are electronic, with no zero-point energy unless they say so. PET-MAD ran with D3 dispersion. The slab is W24Si60, with its lowest 48 atoms held, in a cell of 1.24 nm² by 25 Å, with a dipole correction. Its k-mesh is 2×2 shifted for structures and 3×3 for energies, which are extrapolated from a Gaussian smearing of 0.2 eV. Each energy had a search for lower electronic states. rev-vdW-DF2's also tested for a magnet, and the other methods have spin only where it found one. In a bond or a structure the slab's atoms are marked (s) and the layer's (l), and z is from the slab's highest atom under the layer alone. Atoms count as bonded within 1.22 times the sum of their covalent radii plus 0.1 Å, and hollows of different stacking aren't told apart. Wavenumbers are with the slab held still, so by the reduced mass the stretch of a bond to one of its atoms is too low, by up to about half where that atom is much the lighter. The layer is held still too, so the stretch of a heavy atom's bond to one of its light atoms can be several times too low. The layer's copies are spectators, and whatever the equation names is added to them. Every structure has that same count, which stay whole on the slab but are arranged anew, and its energy is taken against the layer alone, as its own search arranged it, which needn't be the lowest way. What is added can squeeze the spectators into the rest of a small cell, which can cost more than on a wide face at this coverage. Only a metal atom that is added, bare or in a complex, may bond to spectators, and not if one of its ligands is their like. Any other bond to one counts as another species, and so as another step. Whether such a layer would form, or last at a process's temperature, isn't tested here. Each reactant and product is at its lowest found, in a cell of its own with the whole layer. But H2* was sought by landing the free molecule, so a lower form may lie behind a barrier. A path may pass through such a form, and the values still count from the given one.", "the_layer_alone_in_rev-vdW-DF2": {"copies_by_their_bonds": {"O to 2 Si": 9, "O to 2 Si and 1 W": 6}, "copies_under_a_slab_atom": 3, "it_rebuilds_the_face": "It moves atoms of the slab by up to about 1.4 Å."}, "search": "The learned potential PET-MAD began 18 scans and 40 guesses with the bonds half made, tried tops in 96 further arrangements of the spectators, and refined the lowest. DFT tried 2 of its lowest paths, and a lower one may exist. Moves between sites, of the spectators too, are taken to be faster than the step.", "known_errors": ["Against 15 barriers of small molecules on Ru, Rh, Ir and NiAl, derived from measurements (three are those of functionals that match molecular beams, one of them RPBE), the mean absolute error was 0.41 eV (46% of the mean size) in rev-vdW-DF2, 0.50 (55%) in r²SCAN+rVV10, 0.35 (39%) in optB88-vdW and 0.16 (18%) in RPBE. On average rev-vdW-DF2 put the 7 from the gas 0.56 eV (77%) too low, the 5 splittings on the surface 0.29 eV (31%) too low and the 3 recombinations 0.28 eV (22%) too high. In rev-vdW-DF2, 29 differences between them of over 0.2 eV (0.87 on average) were 58% off, and 86% had the right sign. So rev-vdW-DF2 missed our pass mark (0.2 eV and 25%, with differences under 50% off and 85% right in sign). RPBE met it. Trends between faces are barely tested. No measured case had a halogen, a precursor or a large ligand, or was on Mo or a silicide.", "That check is of clean faces. Among spectators only two values were checked, water's binding among O on Ru and CO's barrier to burning among O on Rh (with 0.44 of a layer, against the measured 0.5), and the mean absolute error was 0.18 eV (20% of the mean size) in rev-vdW-DF2, 0.33 (37%) in r²SCAN+rVV10, 0.18 (21%) in optB88-vdW and 0.27 (30%) in RPBE. These are too few for a pass.", "A lower arrangement may exist. A fragment that is no step's reactant has seldom had such a start.", "Of 161 random states and tops on covered faces, a search twice as long from another seed found one lower by over 0.1 eV for 29 (18%), by 1.12 eV at most, and only a higher one for 25. It found one for 1 of the 2 that had none.", "In 14 random cases with no spin in the narrower cells, VASP's r²SCAN+rVV10 gave the saddles' heights over their two ends within 0.008 eV of this program's on average (1.0% of their mean size), and 0.04 eV at worst."], "outcome": "The top is a saddle that was converged on DFT's forces, with a negative curvature along its mode. DFT relaxations from its two sides gave the structures before and after it. Those could stop at 0.05 eV/Å, so either may be a shelf and no true minimum.", "top_above_the_reactants_eV": {"covered": {"rev-vdW-DF2": 0.92, "r²SCAN+rVV10": 0.72, "optB88-vdW": 1.0, "RPBE": 1.07, "range": "0.35 eV, 38% of their mean size (0.28 eV without RPBE)"}, "clean": {"rev-vdW-DF2": 0.65, "r²SCAN+rVV10": 0.6, "optB88-vdW": 0.72, "RPBE": 0.73}}, "top_above_the_free_molecule_eV": {"covered": {"rev-vdW-DF2": 0.83, "r²SCAN+rVV10": 0.62, "optB88-vdW": 0.88, "RPBE": 1.09, "range": "0.47 eV, 55% of their mean size (0.26 eV without RPBE)", "signs": "agree"}, "clean": {"rev-vdW-DF2": 0.59, "r²SCAN+rVV10": 0.55, "optB88-vdW": 0.64, "RPBE": 0.75}}, "top_above_the_products_eV": {"covered": {"rev-vdW-DF2": 0.95, "r²SCAN+rVV10": 1.29, "optB88-vdW": 0.92, "RPBE": 0.96, "range": "0.37 eV, 36% of their mean size (0.37 eV without RPBE)"}, "clean": {"rev-vdW-DF2": 1.73, "r²SCAN+rVV10": 1.92, "optB88-vdW": 1.8, "RPBE": 1.8}}, "reaction_energy_eV": {"covered": {"rev-vdW-DF2": -0.02, "r²SCAN+rVV10": -0.57, "optB88-vdW": 0.09, "RPBE": 0.11, "range": "0.68 eV, 344% of their mean size (0.66 eV without RPBE)", "signs": "differ"}, "clean": {"rev-vdW-DF2": -1.08, "r²SCAN+rVV10": -1.31, "optB88-vdW": -1.08, "RPBE": -1.06}}, "rise_of_the_top_from_the_clean_face_eV": {"rev-vdW-DF2": 0.24, "r²SCAN+rVV10": 0.07, "optB88-vdW": 0.25, "RPBE": 0.34, "range": "0.27 eV, 120% of their mean size (0.18 eV without RPBE)", "signs": "agree"}, "rates": {"about": "By transition-state theory, at kT/h over the highest in free energy of the top and the two sides, with no tunnelling, diffusion or count of equivalent paths. Where two fragments meet, a constant is per site, and is to be multiplied by both coverages. The adsorbate's atoms vibrate harmonically on a rigid slab, with imaginary modes and those under 50 cm⁻¹ raised to that, which understates the entropy of what is loosely bound. They leave out the layer's own vibrations and the entropy of its arrangements.", "°C": [200, 300, 400], "forward": {"rev-vdW-DF2_zero_point_change_to_the_top_eV": -0.01, "rev-vdW-DF2_prefactor_over_the_top_at_300_°C_per_s": "9.9e+10", "log10_rate_constant_per_s": {"rev-vdW-DF2": [1.4, 3.0, 4.0], "r²SCAN+rVV10": [3.6, 4.8, 5.6], "optB88-vdW": [0.6, 2.3, 3.4], "RPBE": [-0.1, 1.7, 3.0], "range": [3.7, 3.1, 2.6], "range_without_RPBE": [3.0, 2.5, 2.2]}}, "backward": {"rev-vdW-DF2_zero_point_change_to_the_top_eV": -0.02, "rev-vdW-DF2_prefactor_over_the_top_at_300_°C_per_s": "4.0e+12", "log10_rate_constant_per_s": {"rev-vdW-DF2": [2.8, 4.5, 5.7], "r²SCAN+rVV10": [-0.9, 1.5, 3.1], "optB88-vdW": [3.1, 4.8, 5.9], "RPBE": [2.6, 4.3, 5.6], "range": [4.0, 3.3, 2.8], "range_without_RPBE": [4.0, 3.3, 2.8]}}, "from_the_gas": {"about": "Of an ideal gas that is trapped at every collision, and then either leaves or takes this step, on 15 sites a nm². It assumes a free way to where the path begins, which may be a ready hole in the layer, so the real chance may be orders of magnitude lower.", "collisions_per_site_and_s_at_10_Pa": [57000.0, 52000.0, 48000.0], "log10_chance_per_collision_if_the_way_in_is_free": {"rev-vdW-DF2": [-10.9, -9.3, -8.2], "r²SCAN+rVV10": [-8.7, -7.5, -6.7], "optB88-vdW": [-11.5, -9.8, -8.7], "RPBE": [-13.7, -11.7, -10.2], "range": [5.0, 4.2, 3.5], "range_without_RPBE": [2.8, 2.3, 2.0]}}}, "in_rev-vdW-DF2": {"apart": {"H2*": "it lies clear of the slab", "H*": "H to 1 W"}, "along_the_path": {"before": {"eV_against_the_top_on_the_structures_mesh": -0.61, "parting_H1–H2_Å": 0.75, "bonded": "it lies clear of the slab"}, "top": {"eV_against_the_top_on_the_structures_mesh": 0.0, "parting_H1–H2_Å": 0.98, "bonded": "H to 1 Si (×2)"}, "after": {"eV_against_the_top_on_the_structures_mesh": -1.26, "parting_H1–H2_Å": 3.12, "bonded": "H to 1 Si; H to 1 W"}}, "at_the_top": {"bonds_to_the_slab_Å": {"H1–Si(s)": [1.72], "H2–Si(s)": [1.87]}, "own_bonds_Å": {"H1–H2": 0.98}, "bader_charge_e": -0.35, "bader_charges_e": {"H1": -0.34, "H2": -0.01}, "work_function_eV": {"the_layer_alone": 5.66, "with_it": 5.74}, "wavenumbers_cm-1": "633i 578 817 1004 1090 1496", "to_the_nearest_spectators_Å": ["H2–O(l) 2.34", "H2–O(l) 2.63", "H1–O(l) 2.88"], "structure_Å": "H1 0.00 0.00 0.77; H2 -0.76 -0.11 0.15; Si(s) 1.42 -0.43 -0.11; Si(s) -1.82 0.47 -1.28; O(l) 0.61 -1.90 -0.46; O(l) -2.91 1.33 -0.29; O(l) 2.80 -0.69 0.80"}}, "notes_on_the_results": {"doubts": ["H2*, with the layer, moves an atom of the slab by about 1.43 Å, so it doesn't simply lie on the face as that was cut.", "H*, with the layer, moves an atom of the slab by about 1.7 Å, so it doesn't simply lie on the face as that was cut.", "The top, with the layer, moves an atom of the slab by about 1.66 Å, so it doesn't simply lie on the face as that was cut."]}, "run_times": ["a search for a fragment's layers with the learned potential PET-MAD (113 atoms): 4,256 s on 16 vCPUs (AMD EPYC).", "anneals by molecular dynamics, and relaxations with a learned potential, and not DFT (99 atoms): 131 s on one shared H100.", "relaxations with a learned potential, and not DFT (99 atoms): 2 s on one shared H100.", "rev-vdW-DF2 relaxation of a slab in our DFT code, 3 runs (99 atoms): 90 to 123 s each on 16 vCPUs (AMD EPYC).", "rev-vdW-DF2 single point on a slab in our DFT code, with a search for lower electronic states, 3 runs (99 to 101 atoms): 31 to 345 s each on 16 vCPUs (AMD EPYC, Intel Xeon).", "a search for a fragment's poses with the learned potential PET-MAD (86 atoms): 230 s on 16 vCPUs (AMD EPYC).", "a search for a step's saddles with the learned potential PET-MAD, 2 runs (86 to 101 atoms): 825 to 2,734 s each on 16 vCPUs (AMD EPYC).", "a search for a fragment's poses among spectators with the learned potential PET-MAD (101 atoms): 1,651 s on 16 vCPUs (Intel Xeon).", "rev-vdW-DF2 search for a saddle and its ends in our DFT code, with the learned potential PET-MAD choosing the steps (101 atoms): 742 s on 16 vCPUs (Intel Xeon).", "r²SCAN+rVV10 single point on a slab in our DFT code, with a search for lower electronic states, 2 runs (99 to 101 atoms): 160 to 219 s each on 16 vCPUs (AMD EPYC, Intel Xeon).", "optB88-vdW single point on a slab in our DFT code, with a search for lower electronic states, 2 runs (99 to 101 atoms): 53 to 71 s each on 16 vCPUs (AMD EPYC, Intel Xeon).", "RPBE single point on a slab in our DFT code, with a search for lower electronic states, 2 runs (99 to 101 atoms): 61 to 69 s each on 16 vCPUs (AMD EPYC, Intel Xeon).", "rev-vdW-DF2 force constants of an adsorbate by finite differences in our DFT code (101 atoms): 325 s on 16 vCPUs (Intel Xeon)."]}